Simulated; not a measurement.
{"material": "amorphous Si₃₆As₂₄Te₄₀", "family": "selector and phase-change alloys", "design": {"base": "Te", "second": "As", "second_percent": 24, "third": "Si", "third_percent": 36, "fourth": null, "fourth_percent": 0}, "nominal_atomic_percent": {"As": 24.0, "Si": 36.0, "Te": 40.0}, "method": "One cell of this glass, which learned potentials quenched from the melt and DFT then relaxed. One cell's values scatter about the glass's. The melts were cooled under a load, which was chosen to bring six trial glasses near their measured densities. So fast a quench leaves more disorder than a real glass has, and the composition may really crystallise or unmix. VASP then calculated the cells in r²SCAN+rVV10 at one k-point, without spin. A cell counts as relaxed if no force is over 0.15 eV/Å. A learned potential proposes how the ions follow a strain or a field, and directions in which it slides are pinned. That can leave one cell's modulus a fifth too high. The moduli are Voigt's averages, an upper bound. Neighbours are counted within 0.4 Å of the sum of their covalent radii but not across four-membered rings, and their means are over the atoms. The mean bond length averages each kind of bond's median. The formation energy is from the elements' crystals and molecules, whose runs had their own cutoff and k-meshes, with no correction. The electrons' responses are plain r²SCAN's. The spectrum is of independent electrons on a finer mesh, with the empty bands raised by HSE06's shift. Tauc's line is fitted where α is 100,000 to 400,000 per cm. The index is at 1550 nm, from that spectrum alone. The index leaves out the defects' absorption, below the Tauc gap or under 0.25 eV in r²SCAN. A nearly gapless cell's index can be a fifth from the others'.", "check_against_measurements": {"summary": "Against measurements on chalcogenide films and glasses, this method's mean error, and its root-mean-square error in a change, were: density 3% low and 4% (32 cases, and 1 with no value); Young's modulus 14% low and 20% (32 cases); index 7% high and 11% (18 cases); dielectric constant κ 4% high and 24% (8 cases, and 2 with no value); Tauc gap 22% low and 29% (27 cases). Over amorphous materials of all sorts, they were 1% high and 2% for 50 bond lengths, and 1% high and 13% for 53 coordination numbers. Between like materials the Tauc gap did no better than predicting no change. There were too few cases to judge dielectric constant κ. No formation energy or thermal conductivity was compared.", "properties": {"density": {"bar": "met", "least_change_taken_as_resolved": "10%"}, "Young's modulus": {"bar": "missed, with an error in a change of 20%, against a bar of 13% and 44% for predicting no change", "least_change_taken_as_resolved": "22%"}, "refractive index": {"bar": "missed, with an error in a change of 11%, against a bar of 3.5% and 22% for predicting no change", "least_change_taken_as_resolved": "13%"}, "mean bond length": {"bar": "missed, with an error in a change of 2.7% among films, against a bar of 2% and 22% for predicting no change", "least_change_taken_as_resolved": "4%"}, "mean coordination number": {"bar": "missed, with an error in a change of 13% (15% among films), against a bar of 10% and 69% for predicting no change", "least_change_taken_as_resolved": "17%"}}, "failed": {"Tauc gap, between like materials": "an error in a change of 29%, against a bar of 9% and 24% for predicting no change"}}, "atoms_in_the_cell": {"As": 24, "Si": 36, "Te": 40}, "density_g_per_cm3": 4.162, "youngs_modulus_gpa": 26.317, "mean_coordination": 2.96, "mean_bond_length_angstrom": 2.479, "formation_energy_ev_per_atom": 0.04, "static_dielectric_constant": 10.891, "refractive_index": 3.106, "tauc_gap_ev": 1.22, "bulk_modulus_gpa": 18.212, "shear_modulus_gpa": 10.45, "electronic_dielectric_constant": 8.705, "hse06_gap_between_levels_at_gamma_ev": 0.957, "failures": [], "structure_from_the_learned_potential": {"cubic_cell_side_angstrom": 14.577, "positions_angstrom": {"As": [[13.082, 7.586, 14.294], [10.453, 2.335, 0.307], [1.805, 3.239, 13.169], [9.906, 5.86, 1.056], [12.289, 11.161, 1.235], [5.53, 2.897, 3.394], [12.48, 5.502, 13.123], [13.234, 5.584, 8.249], [12.928, 11.962, 13.557], [5.762, 0.074, 0.402], [14.552, 11.541, 3.728], [7.018, 2.077, 5.218], [5.315, 2.564, 7.65], [1.897, 13.14, 6.63], [3.482, 4.798, 10.024], [4.411, 13.53, 3.846], [2.32, 10.679, 3.976], [10.182, 9.859, 1.578], [14.115, 1.054, 0.415], [2.74, 2.024, 5.01], [1.005, 0.904, 3.543], [1.191, 12.118, 1.652], [11.265, 13.707, 13.142], [0.674, 12.864, 8.853]], "Si": [[11.921, 0.437, 0.499], [10.201, 6.108, 13.253], [8.583, 3.876, 5.521], [1.244, 5.273, 10.647], [2.185, 9.65, 7.842], [5.801, 0.608, 2.716], [8.876, 3.841, 7.891], [13.116, 13.019, 7.792], [3.829, 3.502, 11.973], [2.036, 7.388, 7.457], [9.218, 6.122, 8.459], [5.538, 9.871, 8.46], [2.938, 11.045, 6.189], [5.668, 9.53, 1.929], [9.886, 0.261, 8.738], [8.144, 7.398, 6.804], [8.775, 9.651, 14.274], [3.162, 2.895, 8.684], [7.107, 2.878, 9.248], [11.664, 13.566, 9.558], [0.319, 13.626, 4.875], [3.36, 0.285, 0.473], [0.466, 6.908, 9.196], [7.105, 4.438, 11.053], [2.362, 8.33, 3.815], [2.479, 13.984, 2.443], [6.228, 12.27, 0.644], [0.148, 10.521, 8.531], [3.653, 0.029, 5.863], [0.016, 13.422, 0.026], [9.34, 2.579, 2.387], [11.29, 7.793, 1.298], [9.154, 11.181, 8.295], [14.065, 6.739, 1.703], [11.773, 4.368, 0.573], [6.098, 7.652, 7.938]], "Te": [[5.735, 4.614, 13.139], [0.953, 6.815, 5.272], [1.555, 5.861, 13.07], [7.98, 0.73, 10.323], [2.17, 13.639, 13.186], [10.758, 3.299, 4.337], [12.956, 0.152, 5.985], [7.268, 10.882, 9.923], [12.89, 10.679, 6.825], [3.531, 9.89, 9.958], [7.33, 4.001, 1.858], [12.92, 0.183, 11.392], [7.037, 7.985, 0.452], [5.435, 11.227, 6.33], [11.291, 13.333, 2.339], [3.086, 2.799, 0.854], [4.285, 6.246, 6.918], [5.405, 14.49, 7.65], [9.914, 8.466, 12.331], [1.269, 2.962, 7.022], [12.595, 7.783, 3.455], [9.267, 9.611, 6.277], [13.907, 4.222, 1.93], [10.811, 11.295, 10.247], [7.925, 6.16, 4.62], [11.397, 7.16, 9.255], [8.318, 0.426, 3.441], [2.354, 0.992, 10.07], [4.673, 1.198, 11.527], [7.16, 11.372, 2.824], [13.948, 3.676, 10.018], [14.328, 8.976, 10.518], [9.507, 4.186, 11.743], [8.026, 11.931, 13.471], [1.849, 7.613, 1.486], [10.986, 2.46, 8.147], [4.181, 10.829, 0.351], [7.322, 6.845, 10.115], [4.886, 7.976, 3.804], [9.218, 13.263, 6.846]]}}, "structure_relaxed_by_dft": {"cubic_cell_side_angstrom": 14.67, "positions_angstrom": {"As": [[13.114, 7.616, 14.35], [10.509, 2.387, 0.32], [1.765, 3.154, 13.171], [9.922, 5.979, 1.04], [12.349, 11.3, 1.377], [5.516, 2.946, 3.326], [12.515, 5.524, 13.199], [13.36, 5.477, 8.271], [13.02, 12.115, 13.788], [5.728, 0.119, 0.284], [0.015, 11.759, 3.88], [6.968, 2.105, 5.188], [5.453, 2.52, 7.59], [2.102, 13.416, 6.861], [3.647, 4.638, 10.026], [4.484, 13.618, 3.7], [2.339, 10.865, 4.088], [10.195, 9.977, 1.546], [14.098, 1.215, 0.333], [2.947, 2.017, 4.93], [1.08, 0.959, 3.666], [1.146, 12.32, 1.724], [11.259, 13.754, 13.427], [0.322, 12.559, 9.965]], "Si": [[11.968, 0.49, 0.6], [10.233, 6.195, 13.326], [8.59, 3.893, 5.562], [1.415, 5.207, 10.561], [2.133, 9.801, 7.973], [5.813, 0.644, 2.605], [8.951, 3.854, 7.925], [13.43, 13.087, 8.313], [3.824, 3.253, 11.946], [2.082, 7.552, 7.441], [9.287, 6.138, 8.523], [5.573, 9.881, 8.517], [2.902, 11.252, 6.336], [5.652, 9.572, 1.819], [9.976, 0.249, 8.738], [8.225, 7.452, 6.88], [8.801, 9.784, 14.312], [3.274, 2.793, 8.614], [7.202, 2.864, 9.232], [11.71, 13.759, 9.747], [0.54, 13.774, 5.116], [3.333, 0.337, 0.443], [0.554, 6.822, 9.141], [7.119, 4.384, 11.083], [2.354, 8.529, 3.786], [2.49, 14.157, 2.447], [6.165, 12.402, 0.567], [0.139, 10.542, 8.9], [3.779, 14.614, 5.74], [14.656, 13.658, 0.12], [9.35, 2.608, 2.362], [11.311, 7.909, 1.259], [9.268, 11.261, 8.327], [14.06, 6.836, 1.724], [11.786, 4.452, 0.576], [6.154, 7.687, 7.979]], "Te": [[5.812, 4.154, 13.205], [1.024, 6.926, 5.236], [1.657, 5.789, 13.011], [8.051, 0.727, 10.302], [2.073, 13.848, 13.256], [10.741, 3.22, 4.382], [13.329, 0.129, 6.426], [7.362, 10.89, 9.931], [13.124, 10.884, 7.061], [3.59, 9.847, 10.039], [7.379, 4.109, 1.871], [12.629, 0.475, 11.685], [7.065, 8.067, 0.331], [5.436, 11.18, 6.365], [11.554, 13.51, 2.557], [3.065, 2.886, 0.759], [4.318, 6.344, 6.926], [5.608, 14.567, 7.513], [9.99, 8.57, 12.399], [1.489, 3.065, 6.87], [12.576, 7.919, 3.458], [9.415, 9.623, 6.333], [13.919, 4.318, 1.984], [10.81, 11.489, 10.376], [7.957, 6.199, 4.69], [11.512, 7.071, 9.349], [8.31, 0.428, 3.331], [2.381, 0.789, 9.815], [4.639, 0.949, 11.39], [7.117, 11.44, 2.721], [14.191, 3.617, 9.99], [14.432, 8.684, 10.637], [9.537, 4.229, 11.824], [7.96, 12.05, 13.479], [1.662, 7.911, 1.452], [11.053, 2.47, 8.146], [4.129, 10.914, 0.308], [7.354, 6.826, 10.186], [4.86, 7.992, 3.648], [9.334, 13.315, 6.848]]}}, "run_times": ["melt and quench on a learned NEP in LAMMPS, and an anneal on PET-MAD-S 1.6, 6 runs (100 atoms): 1,244 to 1,282 s each on 4 vCPUs (AMD EPYC).", "r²SCAN+rVV10 relaxation in VASP, 6 runs (100 atoms): 440 to 1,298 s each on 16 vCPUs (AMD EPYC, Intel Xeon).", "r²SCAN response to a field in VASP, 4 runs (100 atoms): 1,443 to 2,511 s each on 16 vCPUs (AMD EPYC, Intel Xeon).", "r²SCAN+rVV10 force constants in VASP, 4 runs (100 atoms): 415 to 623 s each on 16 vCPUs (AMD EPYC).", "r²SCAN+rVV10 elastic constants in VASP, 6 runs (100 atoms): 629 to 1,139 s each on 16 vCPUs (AMD EPYC, Intel Xeon).", "HSE06 levels in VASP, 4 runs (100 atoms): 134 to 195 s each on 16 vCPUs (AMD EPYC).", "r²SCAN optical spectrum in VASP, 4 runs (100 atoms): 421 to 672 s each on 16 vCPUs (AMD EPYC, Intel Xeon)."]}